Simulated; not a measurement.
{"formula": "C17H13ClN2O", "space_group": "P-1", "property": "electric field gradients and quadrupole couplings", "method": {"name": "r²SCAN+rVV10", "program": "dft", "known_error": "In our tests on 74 crystals, 83 quadrupole couplings of various elements lay typically 10% from the measured ones, and within 25% four times in five, though small ones can be far off."}, "notes": ["The gradients are for atoms at rest. Vzz is the tensor's principal value of largest size. A coupling is the size of eQVzz/h, for the isotope's tabulated quadrupole moment Q (Stone, IAEA, INDC(NDS)-0833, 2021). A site's number counts its element's sites in the structure's order.", "Our tests had no ²H, and no ¹⁴N in a molecule. Where water or a CH₃, NH₃ or NH₄ group turns, a measured coupling is an average, and can be far smaller.", "The remaining notes are on the crystal's structure and ground state.", "In a crystal of molecules, the gap in r²SCAN+rVV10 was typically 35 to 45% narrower than by G₀W₀ in our tests."], "structure": {"cell": {"a": 7.511, "b": 8.641, "c": 11.752, "alpha": 103.24, "beta": 93.16, "gamma": 106.31}, "sites": [["C", "2i", 0.0097, 0.1429, 0.1606], ["C", "2i", 0.017, 0.0075, 0.2096], ["C", "2i", 0.119, 0.0506, 0.7192], ["C", "2i", 0.0985, 0.3432, 0.5239], ["C", "2i", 0.1038, 0.436, 0.638], ["C", "2i", 0.142, 0.7898, 0.8187], ["C", "2i", 0.1497, 0.2018, 0.0919], ["C", "2i", 0.1616, 0.9341, 0.1852], ["C", "2i", 0.2605, 0.9803, 0.6991], ["C", "2i", 0.2513, 0.2922, 0.4887], ["C", "2i", 0.2732, 0.8508, 0.7498], ["C", "2i", 0.2645, 0.4804, 0.7187], ["C", "2i", 0.2673, 0.564, 0.8432], ["C", "2i", 0.2876, 0.127, 0.0696], ["C", "2i", 0.293, 0.9915, 0.1158], ["C", "2i", 0.4104, 0.3387, 0.5698], ["C", "2i", 0.4208, 0.4343, 0.6834], ["H", "2i", 0.018, 0.5291, 0.3346], ["H", "2i", -0.0264, 0.3075, 0.4613], ["H", "2i", 0.1094, 0.1514, 0.6813], ["H", "2i", 0.1488, 0.3067, 0.0562], ["H", "2i", 0.1497, 0.6948, 0.9631], ["H", "2i", 0.1663, 0.8309, 0.2224], ["H", "2i", 0.2469, 0.2177, 0.4003], ["H", "2i", 0.3663, 0.0257, 0.6455], ["H", "2i", 0.3902, 0.8016, 0.7367], ["H", "2i", 0.3922, 0.1724, 0.0153], ["H", "2i", 0.4021, 0.9331, 0.0974], ["H", "2i", 0.4603, 0.5782, 0.0767], ["H", "2i", 0.4519, 0.5281, 0.256], ["O", "2i", 0.3613, 0.6089, 0.0356], ["N", "2i", 0.1582, 0.6661, 0.8753], ["N", "2i", 0.3645, 0.5234, 0.9194], ["Cl", "2i", 0.3993, 0.7279, 0.4713]], "relaxed_in": "r²SCAN+rVV10", "starting_structure": "a measured one from the Crystallography Open Database"}, "values": {"sites": {"C1": {"Vzz_1e21_V_per_m2": 2.31, "asymmetry": 0.22}, "C2": {"Vzz_1e21_V_per_m2": 2.86, "asymmetry": 0.18}, "C3": {"Vzz_1e21_V_per_m2": 2.7, "asymmetry": 0.27}, "C4": {"Vzz_1e21_V_per_m2": 3.16, "asymmetry": 0.06}, "C5": {"Vzz_1e21_V_per_m2": 2.71, "asymmetry": 0.15}, "C6": {"Vzz_1e21_V_per_m2": -2.86, "asymmetry": 0.15}, "C7": {"Vzz_1e21_V_per_m2": 2.84, "asymmetry": 0.25}, "C8": {"Vzz_1e21_V_per_m2": 2.78, "asymmetry": 0.33}, "C9": {"Vzz_1e21_V_per_m2": 2.96, "asymmetry": 0.23}, "C10": {"Vzz_1e21_V_per_m2": 2.65, "asymmetry": 0.26}, "C11": {"Vzz_1e21_V_per_m2": 2.35, "asymmetry": 0.11}, "C12": {"Vzz_1e21_V_per_m2": 2.22, "asymmetry": 0.69}, "C13": {"Vzz_1e21_V_per_m2": -1.95, "asymmetry": 0.46}, "C14": {"Vzz_1e21_V_per_m2": 3.05, "asymmetry": 0.12}, "C15": {"Vzz_1e21_V_per_m2": 3.07, "asymmetry": 0.13}, "C16": {"Vzz_1e21_V_per_m2": -3.62, "asymmetry": 0.64}, "C17": {"Vzz_1e21_V_per_m2": 2.34, "asymmetry": 0.1}, "H1": {"Vzz_1e21_V_per_m2": 2.87, "asymmetry": 0.06, "isotope": "2H", "quadrupole_coupling_size_MHz": 0.198, "highest_NQR_line_MHz": 0.152}, "H2": {"Vzz_1e21_V_per_m2": 2.85, "asymmetry": 0.06, "isotope": "2H", "quadrupole_coupling_size_MHz": 0.197, "highest_NQR_line_MHz": 0.15}, "H3": {"Vzz_1e21_V_per_m2": 2.9, "asymmetry": 0.08, "isotope": "2H", "quadrupole_coupling_size_MHz": 0.2, "highest_NQR_line_MHz": 0.154}, "H4": {"Vzz_1e21_V_per_m2": 2.85, "asymmetry": 0.07, "isotope": "2H", "quadrupole_coupling_size_MHz": 0.197, "highest_NQR_line_MHz": 0.151}, "H5": {"Vzz_1e21_V_per_m2": 3.5, "asymmetry": 0.18, "isotope": "2H", "quadrupole_coupling_size_MHz": 0.242, "highest_NQR_line_MHz": 0.193}, "H6": {"Vzz_1e21_V_per_m2": 2.86, "asymmetry": 0.07, "isotope": "2H", "quadrupole_coupling_size_MHz": 0.197, "highest_NQR_line_MHz": 0.151}, "H7": {"Vzz_1e21_V_per_m2": 2.86, "asymmetry": 0.07, "isotope": "2H", "quadrupole_coupling_size_MHz": 0.198, "highest_NQR_line_MHz": 0.152}, "H8": {"Vzz_1e21_V_per_m2": 2.87, "asymmetry": 0.06, "isotope": "2H", "quadrupole_coupling_size_MHz": 0.198, "highest_NQR_line_MHz": 0.152}, "H9": {"Vzz_1e21_V_per_m2": 2.89, "asymmetry": 0.08, "isotope": "2H", "quadrupole_coupling_size_MHz": 0.2, "highest_NQR_line_MHz": 0.154}, "H10": {"Vzz_1e21_V_per_m2": 2.85, "asymmetry": 0.07, "isotope": "2H", "quadrupole_coupling_size_MHz": 0.197, "highest_NQR_line_MHz": 0.151}, "H11": {"Vzz_1e21_V_per_m2": 2.88, "asymmetry": 0.06, "isotope": "2H", "quadrupole_coupling_size_MHz": 0.199, "highest_NQR_line_MHz": 0.152}, "H12": {"Vzz_1e21_V_per_m2": 2.86, "asymmetry": 0.23, "isotope": "2H", "quadrupole_coupling_size_MHz": 0.198, "highest_NQR_line_MHz": 0.16}, "H13": {"Vzz_1e21_V_per_m2": 2.88, "asymmetry": 0.07, "isotope": "2H", "quadrupole_coupling_size_MHz": 0.199, "highest_NQR_line_MHz": 0.153}, "O": {"Vzz_1e21_V_per_m2": 20.3, "asymmetry": 0.71, "isotope": "17O", "quadrupole_coupling_size_MHz": 12.6, "highest_NQR_line_MHz": 3.49}, "N1": {"Vzz_1e21_V_per_m2": -9.09, "asymmetry": 0.27, "isotope": "14N", "quadrupole_coupling_size_MHz": 4.49, "highest_NQR_line_MHz": 3.67}, "N2": {"Vzz_1e21_V_per_m2": 10.2, "asymmetry": 0.62, "isotope": "14N", "quadrupole_coupling_size_MHz": 5.05, "highest_NQR_line_MHz": 4.58}, "Cl": {"Vzz_1e21_V_per_m2": 34.9, "asymmetry": 0.11, "Vzz_axis": "towards a neighbouring C", "isotope": "35Cl", "quadrupole_coupling_size_MHz": 68.9, "highest_NQR_line_MHz": 34.5}}}, "ground_state": {"method": "r²SCAN+rVV10", "program": "dft", "energy_above_hull_meV_per_atom": 274, "magnetic_order": "none"}, "notes_on_the_results": {"notes": ["By Löwdin's projections, Cl's p orbital along the axis of Vzz holds 1.27 electrons, and the two across it 1.94 each on average. These counts move charge from anions to cations, so they compare only between sites with like neighbours, and to about 0.03 electron. In our tests such counts followed large changes of a gradient, but not always those of about 10%.", "The remaining notes are on the crystal's structure and ground state.", "Its volume ends 5% smaller than in the measured structure from which it began. The calculation leaves out thermal and zero-point expansion."]}, "run_times": {"this_property": ["r²SCAN+rVV10 single point with electric field gradients (68 atoms, 60 k-points): 25 s on 16 vCPUs (AMD EPYC).", "r²SCAN+rVV10 single point (68 atoms, 60 k-points): 50 s on 16 vCPUs (AMD EPYC).", "Together these used 20 vCPU-minutes."]}}